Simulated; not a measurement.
{"formula": "SrLa2P2N6", "space_group": "P-1", "property": "Bader charges", "method": {"name": "r²SCAN, with Bader's analysis of the density", "program": "our DFT code", "known_error": "In our tests on over 100 crystals, our DFT code's and VASP's mean charges of an element differed by 0.01 e in the median, and by about 0.3 e at most, in perchlorates, where our DFT code's match a calculation with all the electrons."}, "notes": ["A Bader charge is not an oxidation state: in a salt it's usually smaller, and in an alloy it also counts how the atoms share the space.", "Our own script averages the atoms' charges, and gives any maximum of the density on a bond between two like atoms of a non-metal or metalloid to those atoms.", "The remaining notes are on the crystal's structure and ground state.", "The gap in r²SCAN is typically 20 to 30% too narrow, by our tests."], "values": {"mean_charges_e": {"Sr": 1.57, "La": 2.04, "P": 3.19, "N": -2.0}, "mean_basin_volumes_Å3": {"Sr": 16.5, "La": 19.8, "P": 5.6, "N": 17.1}}, "structure": {"cell": {"a": 5.476, "b": 5.947, "c": 6.585, "alpha": 112.01, "beta": 95.92, "gamma": 115.81}, "sites": [["Sr", "1a", 0, 0, 0], ["La", "2i", 0.2547, 0.4295, 0.6726], ["P", "2i", 0.3324, 0.7738, 0.2626], ["N", "2i", 0.2044, 0.5124, 0.3176], ["N", "2i", 0.207, 0.9748, 0.3478], ["N", "2i", 0.4708, 0.2094, 0.8932]], "relaxed_in": "r²SCAN", "starting_structure": "a calculated one from the Alexandria database"}, "ground_state": {"method": "r²SCAN", "program": "our DFT code", "energy_above_hull_meV_per_atom": 111, "magnetic_order": "none"}, "run_times": {"this_property": ["Our DFT code, r²SCAN single point with Bader charges (11 atoms, 240 k-points): 8 s on 16 vCPUs (AMD EPYC)."]}}